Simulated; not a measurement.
{"formula": "K2NaAsI6", "space_group": "R3", "property": "Bader charges", "method": {"name": "r²SCAN+rVV10, with Bader's analysis of the density", "program": "our DFT code", "known_error": "In our tests on over 100 crystals, our DFT code's and VASP's mean charges of an element differed by 0.01 e in the median, and by about 0.3 e at most, in perchlorates, where our DFT code's match a calculation with all the electrons."}, "notes": ["A Bader charge is not an oxidation state: in a salt it's usually smaller, and in an alloy it also counts how the atoms share the space.", "Our own script averages the atoms' charges, and gives any maximum of the density on a bond between two like atoms of a non-metal or metalloid to those atoms.", "The values leave out spin–orbit coupling.", "The remaining notes are on the crystal's structure and ground state.", "The gap of a halide in r²SCAN+rVV10 is typically 25 to 35% too narrow, by our tests.", "With spin–orbit coupling a gap in r²SCAN+rVV10 is usually too narrow, so it needn't be nearer the real one than the gap without."], "values": {"mean_charges_e": {"K": 0.86, "Na": 0.86, "As": 0.7, "I": -0.54}, "mean_basin_volumes_Å3": {"K": 24.7, "Na": 9.9, "As": 18.2, "I": 52.1}}, "structure": {"cell": {"a": 8.37, "c": 19.314}, "sites": [["K", "3a", 0, 0, 0], ["K", "3a", 0, 0, 0.4888], ["Na", "3a", 0, 0, 0.2294], ["As", "3a", 0, 0, 0.7257], ["I", "9b", 0.0214, 0.4235, 0.4758], ["I", "9b", 0.0891, 0.7279, 0.3067]], "relaxed_in": "r²SCAN+rVV10", "starting_structure": "a calculated one from the Alexandria database"}, "ground_state": {"method": "r²SCAN+rVV10", "program": "our DFT code", "energy_above_hull_meV_per_atom": 47, "magnetic_order": "none"}, "run_times": {"this_property": ["Our DFT code, r²SCAN+rVV10 single point with Bader charges (10 atoms, 98 k-points): 70 s on 4 vCPUs (Intel Xeon)."]}}